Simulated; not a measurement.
{"formula": "AlSnTaO6", "space_group": "P-31c", "property": "Mössbauer parameters", "of": {"nucleus": "119Sn"}, "method": {"name": "r²SCAN", "program": "dft", "known_error": "In our tests its isomer shifts missed 27 measured ones by 0.12 mm/s on average, and its splittings were typically a quarter off, and too large for tin(II)."}, "notes": ["The parameters are for atoms at rest. Velocities are for the γ ray of 23.87 keV. The splitting has the sign of eQVzz, for the excited level's tabulated quadrupole moment Q of −132 mb (Stone, IAEA, INDC(NDS)-0833, 2021).", "The isomer shift is against CaSnO₃ or SnO₂, from the density at the nucleus by a straight line that is fitted to the measured shifts of 27 sites. How well it ranks similar crystals hasn't been tested.", "Spin–orbit coupling is left out, which can move the gradients at and beside Sn and Ta. In our tests it moved some heavy elements' by next to nothing, and Bi's in Bi₂Se₃ by over half.", "The remaining notes are on the crystal's structure and ground state.", "In a wide-gap oxide of Ti, V, Nb, Ta, Mo or W, the gap in r²SCAN is typically 0 to 15% below the measured edge of absorption, by our tests."], "structure": {"cell": {"a": 4.996, "c": 8.906}, "sites": [["Al", "2c", "1/3", "2/3", 0.25], ["Sn", "2b", 0, 0, 0], ["Ta", "2d", "2/3", "1/3", 0.25], ["O", "12i", 0.0108, 0.35, 0.1327]], "relaxed_in": "r²SCAN", "starting_structure": "a calculated one from the Alexandria database"}, "values": {"sites": {"Sn": {"isomer_shift_mm_per_s": 0.0, "quadrupole_splitting_mm_per_s": 0.06, "Vzz_1e21_V_per_m2": -0.74, "asymmetry": 0, "Vzz_axis": "along c"}}}, "ground_state": {"method": "r²SCAN", "program": "dft", "energy_above_hull_meV_per_atom": 72, "magnetic_order": "none"}, "notes_on_the_results": {"notes": ["By Löwdin's projections, Sn's valence shell holds 0.81 s and 1.39 p electrons, of which the p orbital along the axis of Vzz holds 0.47 electrons, and the two across it 0.46 each on average. These counts move charge from anions to cations, so they compare only between sites with like neighbours, and to about 0.03 electron. In our tests an imbalance of under 0.2 electron followed the gradient poorly. In a few test crystals an s electron was worth about +3.6 mm/s of shift, and a p electron −0.4."]}, "run_times": {"this_property": ["r²SCAN single point with electric field gradients (18 atoms, 320 k-points): 12 s on 4 vCPUs (AMD EPYC).", "r²SCAN single point (18 atoms, 320 k-points): 23 s on 4 vCPUs (AMD EPYC).", "Together these used 2.3 vCPU-minutes."]}}